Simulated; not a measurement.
{"formula": "Sr2MgUS5", "space_group": "Cmc2_1", "property": "Bader charges", "method": {"name": "r²SCAN, with Bader's analysis of the density", "program": "our DFT code", "known_error": "In our tests on over 100 crystals, our DFT code's and VASP's mean charges of an element differed by 0.01 e in the median, and by about 0.3 e at most, in perchlorates, where our DFT code's match a calculation with all the electrons."}, "notes": ["Sites are numbered by element in the order of the structure's list, and are given only where an element's atoms differ by 0.05 e or more.", "A Bader charge is not an oxidation state: in a salt it's usually smaller, and in an alloy it also counts how the atoms share the space.", "Our own script averages the atoms' charges, and gives any maximum of the density on a bond between two like atoms of a non-metal or metalloid to those atoms.", "The values leave out spin–orbit coupling.", "The remaining notes are on the crystal's structure and ground state.", "A partly filled 5f shell has several states in r²SCAN, and a calculation can end in one that is up to 0.1 eV per atom above the lowest, with another gap and another ranking of the magnetic orders.", "The ground state's moments on uranium are the spins alone, without the orbital moments that spin–orbit coupling brings. The real moments on uranium, and their order, may be quite different, or they may vanish.", "r²SCAN puts the filled 5f levels of uranium too high and the empty ones too low, so the real gap may be much wider than r²SCAN's.", "r²SCAN can choose the wrong magnetic order, or give one to a crystal that really has none."], "caution": "The crystal's structure or ground state is in some doubt; see the notes after the results.", "structure": {"cell": {"a": 4.113, "b": 16.982, "c": 12.635}, "sites": [["Sr", "4a", 0, 0.1034, 0], ["Sr", "4a", 0, 0.1278, 0.3855], ["Mg", "4a", 0, 0.4761, 0.2277], ["U", "4a", 0, 0.2129, 0.6747], ["S", "4a", 0, 0.0574, 0.6357], ["S", "4a", 0, 0.2815, 0.0308], ["S", "4a", 0, 0.3062, 0.3136], ["S", "4a", 0, 0.3703, 0.6866], ["S", "4a", 0, 0.4965, 0.9124]], "relaxed_in": "r²SCAN", "starting_structure": "a calculated one from the Alexandria database"}, "values": {"mean_charges_e": {"Sr": 1.56, "Mg": 1.68, "U": 2.1, "S": -1.38}, "charges_of_unlike_sites_e": {"S1": -1.43, "S2": -1.26, "S3": -1.28, "S4": -1.4, "S5": -1.52}, "mean_basin_volumes_Å3": {"Sr": 19.1, "Mg": 6.1, "U": 19.7, "S": 31.3}}, "ground_state": {"method": "r²SCAN", "program": "our DFT code", "energy_above_hull_meV_per_atom": 40, "magnetic_order": "ferromagnetic"}, "notes_on_the_results": {"notes": ["The remaining notes are on the crystal's structure and ground state.", "The gap depends on the magnetic order: on the k-points of the final runs in r²SCAN, an order with opposed spins at +9.0 meV per U has a gap about 0.6 eV wider than the given order's."]}, "run_times": {"this_property": ["Our DFT code, r²SCAN single point with Bader charges (18 atoms, 144 k-points, spin-polarised): 2.8 min on 16 vCPUs (Intel Xeon)."]}}